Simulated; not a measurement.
{"formula": "BaCuO2", "space_group": "Cmcm", "property": "lattice thermal conductivity", "of": {"temperature_K": 300}, "method": {"name": "the phonons' Boltzmann equation with three-phonon, four-phonon and isotope scattering but none by spins, and wave-like tunnelling between branches, on forces from r²SCAN", "program": "The DFT code, phono3py 4.13 and FourPhonon 1.3, with our own scripts for the force constants", "known_error": "In our test of r²SCAN near 300 K on 44 crystals that are bonded in three dimensions, it lay typically 13% above single crystals' measured values and 50% above polycrystals', and one in ten was off by a factor of 2. None of those was a metal or a magnet, or held hydrogen."}, "notes": ["The crystal is taken as perfectly ordered, and any mixing of its elements on one kind of site, as in a solid solution, would usually lower the conductivity, and greatly if their masses differ widely.", "The conductivity is a mean over directions, for the perfect lattice as it is at 0 K, whether or not that survives to this temperature.", "The force constants were fitted to the forces in 68 randomly displaced supercells, with Born charges found by perturbation theory with PBEsol+U, on the crystal as relaxed in that.", "The strongest bonds set the cubic forces' share, which says little of a loosely held atom.", "The carriers' medians are weighted by the heat that each mode carries, and that of the free path needn't be the product of the other two. These medians follow whichever modes still carry the heat, so more scattering can raise them.", "The carriers' speed along a direction is only its part that way, and the figures that name no direction are of the mean.", "Branches are counted from the lowest at each wavevector.", "The phonons' mesh has 1,386 wavevectors, and a listed mode's share of the heat is that of all its equivalent wavevectors together. The modes nearest Γ also stand for the longer waves that the mesh misses, so their shares, and those of the lowest frequencies, depend on the mesh. The four-phonon rates are sampled at random, so the lifetime and share of a mode that is scattered mostly that way can be far off.", "Tunnelling between branches is in the conductivity, and is left out of the shares of the heat and of the medians. Tunnelling isn't calculated again for any figure in grains, with one isotope or without four-phonon scattering.", "The grains' walls are taken to scatter every phonon.", "The heat capacity and the diffusivity too are the vibrations' alone.", "Wavevectors q are in the reciprocal axes of the conventional cell.", "The remaining notes are on the crystal's structure and ground state.", "r²SCAN can choose the wrong magnetic order, or give one to a crystal that really has none."], "caution": "The crystal's structure or ground state is in some doubt; see the notes after the results.", "structure": {"cell": {"a": 5.884, "b": 9.267, "c": 4.752}, "sites": [["Ba", "4c", 0, 0.3487, 0.25], ["Cu", "4a", 0, 0, 0], ["O", "8g", 0.2247, 0.0891, 0.25]], "relaxed_in": "r²SCAN", "starting_structure": "a calculated one from the Alexandria database"}, "values": {"conductivity_W_per_m_K": 3.7, "conductivity_by_axis_W_per_m_K": {"a": 2.7, "b": 2.9, "c": 5.6}, "isotopically_pure_conductivity_W_per_m_K": 3.8, "conductivity_in_100_nm_grains_W_per_m_K": 3.1, "lattice_thermal_diffusivity_mm2_per_s": 1.7, "isochoric_heat_capacity_MJ_per_m3_K": 2.21, "heat_carriers": {"median_free_path_nm": 6.8, "median_speed_km_per_s": 2.6, "median_lifetime_ps": 2.4, "percent_of_heat_capacity_that_carries_half_the_heat": 4.1}, "heat_carriers_along_the_best_direction": {"median_speed_km_per_s": 3.0, "median_lifetime_ps": 1.5, "percent_of_heat_capacity_that_carries_half_the_heat": 3.6}, "heat_carriers_along_the_worst_direction": {"median_speed_km_per_s": 1.8, "median_lifetime_ps": 4.9, "percent_of_heat_capacity_that_carries_half_the_heat": 0.76}, "frequency_below_which_heat_is_carried_cm-1": {"50%": 83, "90%": 289}, "percent_of_heat_by_frequency_cm-1": {"0 to 50": 33, "50 to 100": 23, "100 to 150": 11, "150 to 200": 13, "200 to 250": 7, "250 to 300": 5, "300 to 350": 2, "350 to 400": 3, "over 400": 4}, "percent_of_heat_by_branch": {"1": 8, "2": 20, "3": 17, "4": 5, "5": 5, "6": 5, "7 to 24": 40}, "modes_that_carry_the_most_heat": [{"branch": 3, "at": "q = (0, 1/7, 0)", "equivalent_wavevectors": 2, "frequency_cm-1": 26, "speed_km_per_s": 4.9, "lifetime_ps": 69, "percent_of_heat": 3.4}, {"branch": 2, "at": "q = (1/9, 1/7, 0)", "equivalent_wavevectors": 4, "frequency_cm-1": 23, "speed_km_per_s": 2.8, "lifetime_ps": 68, "percent_of_heat": 2.3}, {"branch": 3, "at": "q = (1/9, 0, 0)", "equivalent_wavevectors": 2, "frequency_cm-1": 32, "speed_km_per_s": 5.0, "lifetime_ps": 28, "percent_of_heat": 1.9}, {"branch": 3, "at": "q = (1/9, 1/7, 0)", "equivalent_wavevectors": 4, "frequency_cm-1": 39, "speed_km_per_s": 4.7, "lifetime_ps": 18, "percent_of_heat": 1.7}, {"branch": 1, "at": "q = (0, 1/7, 0)", "equivalent_wavevectors": 2, "frequency_cm-1": 12, "speed_km_per_s": 2.2, "lifetime_ps": 160, "percent_of_heat": 1.6}, {"branch": 3, "at": "q = (0, 1/7, 1/11)", "equivalent_wavevectors": 4, "frequency_cm-1": 37, "speed_km_per_s": 4.3, "lifetime_ps": 17, "percent_of_heat": 1.3}, {"branch": 2, "at": "q = (0, 0, 1/11)", "equivalent_wavevectors": 2, "frequency_cm-1": 15, "speed_km_per_s": 2.4, "lifetime_ps": 75, "percent_of_heat": 1.2}, {"branch": 2, "at": "q = (0, 1/7, 0)", "equivalent_wavevectors": 2, "frequency_cm-1": 12, "speed_km_per_s": 2.4, "lifetime_ps": 100, "percent_of_heat": 1.2}], "heat_capacity_weighted_anharmonic_linewidth_percent_of_frequency": 2.9, "cubic_forces_at_classical_thermal_displacements_percent_of_harmonic": 19, "four_phonon_percent_of_heat_carrying_phonons_scattering": 17, "tunnelling_percent_of_conductivity": 6}, "ground_state": {"method": "r²SCAN", "program": "dft", "energy_above_hull_meV_per_atom": 21, "magnetic_order": "antiferromagnetic"}, "notes_on_the_results": {"notes": ["The forces are those of its antiferromagnetic order at 0 K. Its spins then have less symmetry than the crystal, so the fit averages the force constants over their domains, and misses the harmonic forces by 0.7%. Heat that the spins carry is left out, and so is their scattering of phonons. In our test at 300 K, MnF₂, MnO and MnTe, and NiO and Fe₂O₃ with a U, came out at 0.7 to 1.4 times their measured conductivities, but Cr₂O₃ at 3.4 times.", "The conductivity would be 25% higher without four-phonon scattering, and 3% lower in the relaxation-time approximation.", "Our own correction for the longest sound waves, which phono3py's mesh samples poorly, gives 7% of the conductivity.", "A separate calculation of its harmonic spectrum, by frozen waves, found no imaginary mode at its own wavevectors.", "The remaining notes are on the crystal's structure and ground state.", "The crystal lies 21 meV per atom above another structure of this formula, one from the Materials Project in space group Cmcm too but with its atoms arranged differently.", "Without a U, the gap in r²SCAN of a compound with moments on an open d shell can be several times too narrow."]}, "run_times": {"this_property": ["Drawing of randomly displaced supercells: 1 s on 4 vCPUs (Intel Xeon).", "r²SCAN single point, 72 runs (spin-polarised): from 66 s (48 atoms, 8 k-points) to 7.8 min (80 atoms, 12 k-points) on 16 vCPUs, summing to 4.2 h.", "PBEsol+U single point, 4 runs (16 atoms, spin-polarised): from 10 s (24 k-points, light settings) to 43 s (40 k-points) on 4 vCPUs, summing to 91 s.", "PBEsol+U single point (16 atoms, 150 k-points, spin-polarised): 36 s on 16 vCPUs (AMD EPYC).", "PBEsol+U search for the lowest filling of the orbitals, 2 runs (16 atoms, 12 k-points, spin-polarised, light settings): 10 s each on 4 vCPUs.", "PBEsol+U relaxation (16 atoms, 40 k-points, spin-polarised, 7 steps): 81 s on 16 vCPUs (AMD EPYC).", "PBEsol+U single point with band energies, 3 runs (16 atoms, 150 k-points, spin-polarised): from 36 s (bands at 30 k-points) to 49 s (bands at 60 k-points) on 16 vCPUs (AMD EPYC), summing to 2.2 min.", "PBEsol+U DFPT permittivity and Born charges with their ground state (16 atoms, 100 k-points, 400-point k-mesh for the field's response in a reduced basis, spin-polarised): 9.3 min on 16 vCPUs (AMD EPYC).", "phono3py and FourPhonon, phonon Boltzmann transport with three-phonon scattering and randomly sampled four-phonon processes, after a fit of force constants to given forces (8 atoms, 1,386 three-phonon q-points): 4.1 min on 16 vCPUs (AMD EPYC).", "Together these used 72 vCPU-hours."]}}